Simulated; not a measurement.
{"formula": "ScAgZnSn", "space_group": "Pmmm", "property": "electric field gradients and quadrupole couplings", "method": {"name": "r²SCAN", "program": "dft", "known_error": "In our tests on 74 crystals, 83 quadrupole couplings of various elements lay typically 10% from the measured ones, and within 25% four times in five, though small ones can be far off."}, "notes": ["The gradients are for atoms at rest. Vzz is the tensor's principal value of largest size. A coupling is the size of eQVzz/h, for the isotope's tabulated quadrupole moment Q (Stone, IAEA, INDC(NDS)-0833, 2021).", "Spin–orbit coupling is left out, which can move the gradients at and beside Sn. In our tests it moved some heavy elements' by next to nothing, and Bi's in Bi₂Se₃ by over half.", "The remaining notes are on the crystal's structure and ground state.", "r²SCAN puts grey tin, the reference for Sn, about 0.1 eV per atom too far below white tin, the metal (against the real difference in Mehl et al., arXiv:2010.07168). So a metal's formation energy can be about 0.1 eV too high for each Sn atom, as our fit to measured intermetallics also finds, with a wide scatter. That changes its energy above the hull only where elemental Sn is a competing phase."], "caution": "Some of these results are doubtful; see the notes after them.", "structure": {"cell": {"a": 4.213, "b": 4.157, "c": 4.38}, "sites": [["Sc", "1a", 0, 0, 0], ["Ag", "1g", 0, 0.5, 0.5], ["Zn", "1d", 0.5, 0, 0.5], ["Sn", "1f", 0.5, 0.5, 0]], "relaxed_in": "r²SCAN", "starting_structure": "a calculated one from the Alexandria database"}, "values": {"sites": {"Sc": {"Vzz_1e21_V_per_m2": 0.48, "asymmetry": 0.73, "Vzz_axis": "along c", "isotope": "45Sc", "quadrupole_coupling_size_MHz": 2.54, "highest_NQR_line_MHz": 0.513}, "Ag": {"Vzz_1e21_V_per_m2": -1.29, "asymmetry": 0.92}, "Zn": {"Vzz_1e21_V_per_m2": 2.63, "asymmetry": 0.4, "isotope": "67Zn", "quadrupole_coupling_size_MHz": 7.76, "highest_NQR_line_MHz": 2.26}, "Sn": {"Vzz_1e21_V_per_m2": 21.4, "asymmetry": 0.07}}}, "ground_state": {"method": "r²SCAN", "program": "dft", "energy_above_hull_meV_per_atom": 66, "magnetic_order": "none"}, "notes_on_the_results": {"notes": ["At Ag, Zn and Sn, a coarser mesh of k-points may change the gradient by up to a quarter, or by 0.04 × 10²¹ V/m² where it is small.", "Where the asymmetry is near 1, Vzz's sign and axis say little."]}, "run_times": {"this_property": ["r²SCAN single point with electric field gradients, 2 runs (4 atoms): 14 s (5,096 k-points) and 29 s (12,996 k-points) on 16 vCPUs (AMD EPYC)."]}}